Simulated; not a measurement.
{"conductor": "Ru (hcp)", "boundary": "(21-31) twin boundary", "disorientation_deg": 32, "guest": "H", "series": ["The resistance that guests add to the (21-31) twin boundary of Ru (hcp)", "The resistance that H adds to conductors' grain boundaries"], "method": "Landauer transmission at zero bias between two semi-infinite perfect crystals, from plane-wave PAW DFT in our DFT code, in r²SCAN, PBEsol and LAK (the meta-GGA of Lebeda, Aschebrock and Kümmel), all on one structure. The junction's potential comes from a slab of 109 atoms, with about 15 Å or more of each crystal, k-points that span 38 Å or more, a Gaussian smearing of 0.1 eV and no search for lower electronic states. Each crystal's potential comes from a bulk run of its own. The plane waves fade out smoothly around 510 eV in r²SCAN, 480 eV in PBEsol and 570 eV in LAK. The conductance per area, G, is averaged over the electrons' energies at 300 K, with the atoms at rest, and is summed over 496 inequivalent k-points in r²SCAN, which the program refined. With G₁ and G₂ the perfect crystals' ballistic conductances, the specific resistance is 1/G − (1/G₁ + 1/G₂)/2, a formula that takes the arriving electrons' directions to be randomised. 1 fΩ m² is 10⁻¹⁵ Ω m². Those sizes and methods are of the cell with 3.21 guests per nm². The clean boundary has the same cutoffs, in its own repeat.", "structure_found_by": "The clean boundary is flat, ordered and at 0 K. 1,665 trials on interatomic potentials, ranked by the learned potential PET-MAD, proposed its forms. r²SCAN relaxed the best in a periodic bicrystal, whose boundaries are about 12 Å apart, and this is the lowest that ended soundly, or the simplest that ties with it. It was then set between two perfect crystals at r²SCAN's lattice, which were held at the offset of that bicrystal's grains, and r²SCAN relaxed the 18 Å between them again, in a slab with about 7 Å or more of each. At 1.07 guests per nm², a learned potential proposed the guest's sites, r²SCAN relaxed 7 of them, and the lowest sound one was taken. Each denser cell starts from that site in a smaller repeat, with no new search, so it needn't be the lowest form at its coverage, and whether it would form wasn't calculated. Every cell was relaxed as a bicrystal with guests at one of its two boundaries, whose grains could part and slide, and then between perfect crystals as the clean one was. The guests are an ordered array, and not a random one. The dilute guest had no moment over 0.1 μB, so no cell has spin.", "tests": "On 15 ordered grain boundaries in 11 conductors, 25 Å of each crystal in the slab changed the resistance by at most 0.5%. Relaxing a region about 10 Å thicker around each of those boundaries changed its resistance by at most 2%. As a second code, SIESTA with TBtrans repeated 200 of our smaller ordered boundaries in PBEsol, on the same structures and by the same formula. Of those, 95 had a guest, and 183 were drawn at random. It gave no result on 2 more. Our DFT code's whole resistance differed from SIESTA's by a median 1.3%, and by at most 20%. In seven null tests, in which the guest was the host's own atom in a shaken supercell, the resistance came within 1.5% of the clean boundary's, and our margin for a real change is twice that. Without the refined run, what the guests add in the main method moved by a median 0.2% of the clean boundary's resistance, and by at most 3%, in 51 cells of 19 cases. A null test at copper's coherent twin was then 3.6% off, so without that run the margin is 7% at a boundary that reflects under a tenth.", "lab_check": "We found no usable measurement of what a known amount of an impurity adds to a boundary's resistance. On elemental metals' clean boundaries this method missed its lab check, as in earlier studies, since real polycrystals resisted up to several times as much.", "the_dilute_site": {"about": "In r²SCAN, PBEsol and RPBE, on r²SCAN's structures, scaled to each method's lattice, at a fixed length and at 0 K. A negative energy favours the boundary over the guest's lowest site in the bulk. In 20 tests, twice the area moved such an energy by about 0.04 eV on average (3 to 6% of the mean size), and by 0.2 eV at most. The lab check above isn't of these energies.", "sort": "an added atom", "distance_from_the_boundary's_plane_A": 0.16, "segregation_energy_eV": {"r²SCAN": -0.42, "PBEsol": -0.42, "RPBE": -0.37}}, "by_coverage": [{"guests_per_nm2": 1.07, "guests'_spacing_along_their_rows_and_between_those_A": [8.9, 10.5], "doubts": ["Some of these results are doubtful; see the notes after them."], "results": {"r²SCAN": {"specific_resistance_fOhm_m2": 0.769, "conductance_per_fOhm_m2": 0.7004, "perfect_crystal's_ballistic_conductance_per_fOhm_m2": 1.52, "percent_of_channels_reflected": 53.9, "program's_estimate_of_the_k_sum's_error_in_the_conductance_percent": 0.9}, "PBEsol": {"specific_resistance_fOhm_m2": 0.768, "conductance_per_fOhm_m2": 0.6992, "perfect_crystal's_ballistic_conductance_per_fOhm_m2": 1.51, "percent_of_channels_reflected": 53.7, "program's_estimate_of_the_k_sum's_error_in_the_conductance_percent": 0.9}, "LAK": {"specific_resistance_fOhm_m2": 0.78, "conductance_per_fOhm_m2": 0.6956, "perfect_crystal's_ballistic_conductance_per_fOhm_m2": 1.52, "percent_of_channels_reflected": 54.2, "program's_estimate_of_the_k_sum's_error_in_the_conductance_percent": 0.9}}, "clean_boundary's_specific_resistance_fOhm_m2": {"r²SCAN": 0.767, "PBEsol": 0.767, "LAK": 0.778}, "added_resistance_fOhm_m2": {"r²SCAN": 0.002, "PBEsol": 0.001, "LAK": 0.001}, "added_as_percent_of_the_clean": {"r²SCAN": 0, "PBEsol": 0, "LAK": 0}, "agreement": "The change is within our margin of 3% in every method.", "in_r²SCAN": {"guest's_neighbours_within_1.25_times_its_shortest_bonds_A": {"Ru": [1.87, 1.89, 1.9, 2.08, 2.22]}, "widening_over_the_clean_boundary_A": 0.02, "grains'_slide_from_the_start_A": 0.05, "largest_change_in_a_distance_under_3.5_A_from_the_start_A": 0.03, "guest's_Bader_charge_e": -0.21}, "notes_on_the_results": {"doubts": ["In r²SCAN and PBEsol and LAK this cell or the clean one lacks the second, refined self-consistent run, so their difference is less sure."]}}, {"guests_per_nm2": 3.21, "guests'_spacing_along_their_rows_and_between_those_A": [5.0, 6.2], "doubts": ["Some of these results are doubtful; see the notes after them."], "results": {"r²SCAN": {"specific_resistance_fOhm_m2": 0.772, "conductance_per_fOhm_m2": 0.6984, "perfect_crystal's_ballistic_conductance_per_fOhm_m2": 1.52, "percent_of_channels_reflected": 53.9, "program's_estimate_of_the_k_sum's_error_in_the_conductance_percent": 0.8}, "PBEsol": {"specific_resistance_fOhm_m2": 0.773, "conductance_per_fOhm_m2": 0.6962, "perfect_crystal's_ballistic_conductance_per_fOhm_m2": 1.51, "percent_of_channels_reflected": 53.8, "program's_estimate_of_the_k_sum's_error_in_the_conductance_percent": 0.8}, "LAK": {"specific_resistance_fOhm_m2": 0.782, "conductance_per_fOhm_m2": 0.6937, "perfect_crystal's_ballistic_conductance_per_fOhm_m2": 1.52, "percent_of_channels_reflected": 54.3, "program's_estimate_of_the_k_sum's_error_in_the_conductance_percent": 0.8}}, "clean_boundary's_specific_resistance_fOhm_m2": {"r²SCAN": 0.767, "PBEsol": 0.767, "LAK": 0.778}, "added_resistance_fOhm_m2": {"r²SCAN": 0.004, "PBEsol": 0.006, "LAK": 0.004}, "added_as_percent_of_the_clean": {"r²SCAN": 1, "PBEsol": 1, "LAK": 1}, "agreement": "The change is within our margin of 3% in every method.", "in_r²SCAN": {"guest's_neighbours_within_1.25_times_its_shortest_bonds_A": {"Ru": [1.88, 1.89, 1.9, 2.07, 2.29]}, "widening_over_the_clean_boundary_A": 0.06, "grains'_slide_from_the_start_A": 0.17, "largest_change_in_a_distance_under_3.5_A_from_the_start_A": 0.15, "guest's_Bader_charge_e": -0.21}, "notes_on_the_results": {"doubts": ["In r²SCAN and PBEsol and LAK this cell or the clean one lacks the second, refined self-consistent run, so their difference is less sure."]}}], "the_boundary": {"about": "In r²SCAN, for the clean boundary in the periodic bicrystal. A bond joins atoms within 3.24 Å. An atom is disturbed if its neighbours lie, as a root mean square, over a tenth of the shortest bond from their places in either grain.", "lattice_constants_A": [2.704, 2.704, 4.262], "energy_J_m2": 1.965, "excess_volume_A3_per_A2": 0.3, "repeat's_area_A2": 31.1, "the_boundary's_plane_is": "no mirror or glide plane", "disturbed_atoms_per_nm2": 35.3, "net_bonds_missing_per_nm2": 22.5, "shortest_distances_A": {"bicrystal": {"Ru–Ru": 2.33}, "bulk": {"Ru–Ru": 2.64}}}, "structure_at_3.21_guests_per_nm2": {"guest's_place_among_the_atoms_between_counted_from_0": 20, "repeat_in_the_plane_A": [[5.0477, 0.0, 0.0], [-1.4262, 6.1701, 0.0]], "lower_crystal": {"fills_the_heights_below_A": 3.777, "vectors_A": [[5.0477, 0.0, 0.0], [-1.4262, 6.1701, 0.0], [1.4486, 2.1125, 0.8666]], "atoms_A": [["Ru", -0.525, 2.922, 6.015], ["Ru", -3.049, 2.625, 6.738]]}, "atoms_between_A": [["Ru", 1.272, 2.463, 4.138], ["Ru", 0.202, 4.868, 4.288], ["Ru", 2.725, 4.572, 5.013], ["Ru", 3.077, 0.805, 5.149], ["Ru", 0.552, 0.514, 5.869], ["Ru", -0.526, 2.924, 6.01], ["Ru", 2.001, 2.618, 6.726], ["Ru", 0.922, 5.039, 6.886], ["Ru", 3.449, 4.744, 7.63], ["Ru", 3.816, 0.978, 7.758], ["Ru", 1.286, 0.679, 8.482], ["Ru", 0.197, 3.093, 8.593], ["Ru", 2.74, 2.802, 9.288], ["Ru", 1.613, 5.185, 9.533], ["Ru", -0.907, 4.891, 10.262], ["Ru", 4.518, 1.106, 10.334], ["Ru", 1.982, 0.874, 11.052], ["Ru", 0.945, 3.235, 11.075], ["Ru", 3.413, 2.922, 11.898], ["Ru", 2.309, 5.417, 12.258], ["H", 3.881, 1.128, 12.299], ["Ru", -0.294, 5.939, 13.08], ["Ru", 0.699, 3.504, 13.394], ["Ru", 4.313, 1.402, 14.108], ["Ru", 3.261, 3.832, 14.174], ["Ru", 1.76, 1.673, 14.9], ["Ru", 1.428, 5.468, 14.999], ["Ru", -1.095, 5.747, 15.753], ["Ru", -0.011, 3.347, 15.965], ["Ru", 2.516, 3.642, 16.643], ["Ru", 3.601, 1.234, 16.75], ["Ru", 1.082, 1.531, 17.489], ["Ru", 0.723, 5.294, 17.638], ["Ru", 3.245, 5.591, 18.361], ["Ru", -0.73, 3.172, 18.515], ["Ru", 1.793, 3.473, 19.243], ["Ru", 2.874, 1.066, 19.374], ["Ru", 0.35, 1.36, 20.099], ["Ru", -0.005, 5.124, 20.239], ["Ru", 2.521, 5.422, 20.962], ["Ru", 3.593, 3.014, 21.113]], "upper_crystal": {"fills_the_heights_above_A": 21.472, "vectors_A": [[-5.0477, 0.0, 0.0], [1.4262, -6.1701, 0.0], [-1.4486, -2.1125, 0.8666]], "atoms_A": [["Ru", 4.318, 3.177, 18.511], ["Ru", 6.842, 3.474, 19.233]]}}, "run_times": ["r²SCAN relaxation between two leads, in our DFT code (72 atoms): 11 s on one H200.", "r²SCAN relaxation of a bicrystal and its third vector, in our DFT code, 2 runs (168 to 169 atoms): 454 to 576 s each on 32 vCPUs (Intel Xeon).", "r²SCAN relaxation between two leads, in our DFT code, 2 runs (73 to 217 atoms): 219 to 1,496 s each on 32 vCPUs (AMD EPYC 9755).", "r²SCAN transmission in our DFT code (325 atoms): 427 s on one H100.", "PBEsol transmission in our DFT code (325 atoms): 378 s on one H100.", "LAK transmission in our DFT code (325 atoms): 462 s on one H100.", "r²SCAN transmission in our DFT code, 2 runs (108 to 109 atoms): 1,020 to 2,619 s each on 32 vCPUs (AMD EPYC, Intel Xeon).", "PBEsol transmission in our DFT code, 2 runs (108 to 109 atoms): 936 to 1,754 s each on 32 vCPUs (AMD EPYC, AMD EPYC 9755).", "LAK transmission in our DFT code, 2 runs (108 to 109 atoms): 2,077 to 2,725 s each on 32 vCPUs (AMD EPYC 9755).", "r²SCAN relaxation of a bicrystal and its third vector, in our DFT code, 2 runs (56 to 57 atoms): 135 to 193 s each on 16 vCPUs (AMD EPYC 9755, Intel Xeon 6975P-C)."]}